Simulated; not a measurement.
{"formula": "ZnIn2Sn", "space_group": "P4/mmm", "property": "Bader charges", "method": {"name": "r²SCAN, with Bader's analysis of the density", "program": "our DFT code", "known_error": "In our tests on over 100 crystals, our DFT code's and VASP's mean charges of an element differed by 0.01 e in the median, and by about 0.3 e at most, in perchlorates, where our DFT code's match a calculation with all the electrons."}, "notes": ["A Bader charge is not an oxidation state: in a salt it's usually smaller, and in an alloy it also counts how the atoms share the space.", "Our own script averages the atoms' charges, and gives any maximum of the density on a bond between two like atoms of a non-metal or metalloid to those atoms.", "Electrons between the atoms, as in an electride, count as an atom's unless the density has a maximum there.", "The values leave out spin–orbit coupling.", "The remaining notes are on the crystal's structure and ground state.", "r²SCAN puts grey tin, the reference for Sn, about 0.1 eV per atom too far below white tin, the metal (against the real difference in Mehl et al., arXiv:2010.07168). So a metal's formation energy can be about 0.1 eV too high for each Sn atom, as our fit to measured intermetallics also finds, with a wide scatter. That changes its energy above the hull only where elemental Sn is a competing phase."], "values": {"mean_charges_e": {"Zn": -0.02, "In": 0.07, "Sn": -0.13}, "mean_basin_volumes_Å3": {"Zn": 19.7, "In": 24.1, "Sn": 27.4}}, "structure": {"cell": {"a": 4.322, "c": 5.105}, "sites": [["Zn", "1a", 0, 0, 0], ["In", "2e", 0, 0.5, 0.5], ["Sn", "1c", 0.5, 0.5, 0]], "relaxed_in": "r²SCAN", "starting_structure": "a calculated one from the Alexandria database"}, "ground_state": {"method": "r²SCAN", "program": "our DFT code", "energy_above_hull_meV_per_atom": 162, "magnetic_order": "none"}, "run_times": {"this_property": ["Our DFT code, r²SCAN single point with Bader charges (4 atoms, 2,178 k-points): 10 s on 4 vCPUs (AMD EPYC)."]}}